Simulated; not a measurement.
{"formula": "(NH4)2SnCl6", "space_group": "Fm-3m", "property": "effective masses", "method": {"name": "r²SCAN+rVV10 without spin–orbit coupling or phonons, as the bare bands' conductivity masses, averaged over each edge's carriers at 300 K", "program": "The DFT code and BoltzTraP2 26.3.1", "known_error": "We have no test on crystals of molecules, whose masses depend strongly on the functional, and whose real carriers often hop as small polarons."}, "notes": ["The distance to the next band is the least at one k-point, among the states within 0.1 eV of the edge.", "Spin–orbit coupling on its heavy atoms can change the masses markedly.", "Spin–orbit coupling splits a degenerate valence top, and in our tests on nine cubic crystals made the holes' density-of-states mass 1.8 times lighter.", "The remaining notes are on the crystal's structure and ground state.", "In a crystal of molecules, the gap in r²SCAN+rVV10 was typically 35 to 45% narrower than by G₀W₀ in our tests."], "values": {"electron_mass_mₑ": 0.53, "electron_density_of_states_mass_mₑ": 0.51, "effective_density_of_conduction_states_at_300_K_per_cm3": 9.3e+18, "conduction_bottom_at": "Γ", "distance_to_the_next_conduction_band_eV": 2.76, "hole_mass_mₑ": 2.1, "hole_density_of_states_mass_mₑ": 8.4, "effective_density_of_valence_states_at_300_K_per_cm3": 6.1e+20, "valence_top_at": "Γ", "distance_to_the_next_valence_band_eV": 0.0}, "structure": {"cell": {"a": 10.051}, "sites": [["N", "8c", 0.25, 0.25, 0.25], ["H", "32f", 0.1912, 0.1912, 0.1912], ["Sn", "4a", 0, 0, 0], ["Cl", "24e", 0.2428, 0, 0]], "relaxed_in": "r²SCAN+rVV10", "starting_structure": "a calculated one from the Materials Project"}, "ground_state": {"method": "r²SCAN+rVV10", "program": "dft", "energy_above_hull_meV_per_atom": 15, "magnetic_order": "none"}, "notes_on_the_results": {"notes": ["Three bands meet at the valence top, to within 5 meV.", "The remaining notes are on the crystal's structure and ground state.", "The crystal lies 15 meV per atom above another structure of this formula, a measured one (COD 9013381) in space group Fm-3m too but with its atoms arranged differently."]}, "run_times": {"this_property": ["r²SCAN+rVV10 single point with band energies, 3 runs (17 atoms, 4×4×4 k-mesh): from 8 s (bands at 17 k-points) to 13 s (bands at 1 k-point) on 4 vCPUs (Intel Xeon), summing to 33 s.", "r²SCAN+rVV10 single point with band energies, 4 runs (17 atoms, 4×4×4 k-mesh): from 5 s (bands at 145 k-points) to 23 s (bands at 320 k-points) on 16 vCPUs (Intel Xeon), summing to 49 s.", "BoltzTraP2, band interpolation and Boltzmann transport (17 atoms, 7 bands, 234 irreducible k-points): 9 s on 4 vCPUs (AMD EPYC).", "Together these used 16 vCPU-minutes."]}}